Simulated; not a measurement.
{"formula": "FeIrZn", "space_group": "Cmcm", "property": "magnetic ground state among collinear orders", "method": {"name": "r²SCAN", "program": "dft", "known_error": "On metals of V to Ni other than oxides and halides in our tests, it told rightly whether a magnet has a net moment or is an antiferromagnet in 82 of 96, made strong magnets' net moments 14% too large on average, and gave moments to 13 of 22 that have no magnetic order. Its competing phases and elements may have used any of our builds. Put on one zero, their energies agreed within 0.13 meV per atom in nine of ten, but about one magnetic run in fifty ended in another state."}, "notes": ["The moments are spins alone, and a site's is that within a sphere whose radius is about 0.4 of its atom's shortest bond.", "The values with spin–orbit coupling rest on a further run, with no atom moved and the spins started along c. All the others leave it out.", "r²SCAN puts the magnetic metals Cr, Fe and Co too low in energy beside many of their compounds, so one that has been made can seem unstable, most of all where that element is among its competing phases.", "Plain r²SCAN's moments in the antiferromagnetic metals that we tested were about right where the measured ones are large, but 1 to 2 μB too high where those are about 2 μB or less. Plain r²SCAN also gives moments, small or large, to many metals that have no magnetic order."], "caution": "Some of these results are doubtful; see the notes after them.", "structure": {"cell": {"a": 2.802, "b": 13.387, "c": 4.252}, "sites": [["Fe", "4c", 0, 0.0581, 0.25], ["Ir", "4c", 0, 0.3959, 0.25], ["Zn", "4c", 0, 0.7262, 0.25]], "relaxed_in": "r²SCAN", "starting_structure": "a calculated one from the Alexandria database"}, "values": {"magnetic_order": "antiferromagnetic", "kind_of_order_is_decided_in_this_method": true, "net_moment_μB_per_formula_unit": 0.0, "site_moments_μB": {"Fe": [3.1, -3.1], "Ir": [0.04, -0.04]}, "with_spin_orbit": {"sizes_of_spin_moments_μB": {"Fe": 3.09}}, "without_it_on_the_same_k_points": {"sizes_of_spin_moments_μB": {"Fe": 3.11}}, "list_of_orders": [{"order": "the ground state's order (spins opposed in all of the Fe–Fe pairs at 2.72 Å, all at 2.86 Å and half at 6.77 Å)", "energy_meV_per_magnetic_atom": -122}, {"order": "spins opposed in all of the Fe–Fe pairs at 2.72 Å, half at 2.86 Å and 1/4 at 6.77 Å", "energy_meV_per_magnetic_atom": -113}, {"order": "spins opposed in half of the Fe–Fe pairs at 2.72 Å, none at 2.86 Å and none at 6.77 Å", "energy_meV_per_magnetic_atom": -71}, {"order": "spins opposed in all of the Fe–Fe pairs at 2.72 Å, none at 2.86 Å and all at 6.77 Å", "energy_meV_per_magnetic_atom": -65}, {"order": "parallel spins", "energy_meV_per_magnetic_atom": 0}]}, "ground_state": {"method": "r²SCAN", "program": "dft", "energy_above_hull_meV_per_atom": 61}, "notes_on_the_results": {"notes": ["By their coarse meshes of k-points, the list's energies can be several meV off.", "Spins are opposed in all of the Fe–Fe pairs at 2.63 Å and in all at 2.80 Å. The spins form alternating (112) layers, 1.7 Å apart.", "This is the lowest state found from 12 collinear starts. The list's distances and energies, per Fe, are from rougher runs with fewer k-points, on the structure relaxed from parallel spins. With the two compared states relaxed and with the full k-points, this state lies 142 meV per Fe below parallel spins. The list leaves out further states, from −54 up.", "In its magnetic order, a distortion shifts atoms by up to 0.01 Å, which is averaged out in the structure that is given."]}}